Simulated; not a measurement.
{"formula": "Zn2VN3", "space_group": "Cmc2_1", "property": "point defect", "of": {"defect": "interstitial H"}, "method": {"name": "r²SCAN supercell at one k-point, searched from several starting structures in PBEsol, corrected for its size, and set against HSE06's band edges", "program": "VASP 6.6.1, with our DFT code for the band edges and the permittivity, and pydefect 0.10.1 for the correction", "known_error": "Hydrogen's levels were 0.07 eV from measured ones on average in eight semiconductors; formation energies were 0.5 eV off for Schottky and Frenkel pairs, nearly all in halides, and a like calculation of neutral oxygen vacancies was 0.8 eV off."}, "notes": ["Charges from +1 to −1 were calculated, in a supercell of 72 atoms whose images lie 9.5 Å apart. There, at one mean-value k-point, away from Γ, VASP relaxed 13 defect structures with PBEsol, and then, with r²SCAN, the best at each charge that the defect held. A relaxation stops, often at its first step in the second functional, once it is predicted to gain under 4 meV more in the first or 8 meV in the second, and that gain is counted. One that runs out of steps may have up to 50 meV left. The size correction (after Kumagai and Oba) uses a static permittivity of 14.6 to 17.3 by axis.", "Only its likeliest places were calculated, so a lower one may have been missed. Only the nearest neighbours are listed, so longer bonds may be left out.", "The remaining notes are on the crystal's structure and ground state.", "The gap in r²SCAN is typically 20 to 30% too narrow, by our tests."], "values": {"host_band_gap_eV": 2.35, "stable_charges": [1, 0], "transition_levels": [{"charges": "+1/0", "above_valence_band_eV": 2.3, "below_conduction_band_eV": 0.04, "kind": "shallow donor"}], "formation_energy_with_fermi_level_at_valence_band_top_eV": {"+1": -0.49, "0": 1.82, "-1": 4.66}, "formation_energy_with_fermi_level_in_mid_gap_eV": 0.69, "growth_for_these_energies": {"favours_the_defect": "most", "chemical_potentials_from_elements_at_0_K_eV": {"H": -0.71}, "in_equilibrium_with": ["H₂ gas at 1000 K and 1 bar"]}}, "structure": {"cell": {"a": 9.475, "b": 5.555, "c": 5.225}, "sites": [["Zn", "8b", 0.1665, 0.1642, 0], ["V", "4a", 0, 0.337, 0.4885], ["N", "4a", 0, 0.3548, 0.8453], ["N", "8b", 0.1524, 0.1803, 0.3869]], "relaxed_in": "r²SCAN", "starting_structure": "a calculated one from the Materials Project"}, "ground_state": {"method": "r²SCAN", "program": "our DFT code", "energy_above_hull_meV_per_atom": 0, "magnetic_order": "none"}, "notes_on_the_results": {"notes": ["Aligned by the mean electrostatic potential, HSE06's valence-band top lies 0.55 eV below r²SCAN's, and its conduction-band bottom 0.35 eV above r²SCAN's, whose gap is 1.44 eV with the supercell's settings. Unless it is said below, a deep level stays put while those edges move, so its depth changes by that edge's shift.", "The level (+1/0) is shallow: no deeper state of its electron was found by a search that began in PBEsol, and a hydrogen-like model with a calculated band mass of 0.81 free-electron masses binds it by roughly 0.042 eV. No negative state was found to be stable in the gap (though the crossing (+1/−1) lies only 0.23 eV inside the conduction band).", "At a charge of +1, it has 1 N at 1.03 Å, and one Zn atom has moved 0.8 Å away from it.", "At a charge of −1 it or the atoms near it can rearrange, but the best such structure that was found misses being stable by 0.49 eV where it comes nearest: it has 2 V at 1.63 to 1.66 Å and 1 N at 1.82 Å.", "H₂ is taken as no richer than at 1000 K and 1 bar, and all else is at 0 K. With the Fermi level less than 0.49 eV above the valence-band top its energy is below zero, so it would form until it had pushed the Fermi level back."]}, "run_times": {"this_property": ["Our DFT code, r²SCAN single point (12 atoms, 72 k-points): 14 s on 4 vCPUs (Intel Xeon).", "Our DFT code, HSE06 single point with band energies (12 atoms, 5×5×5 k-mesh, bands at 5 k-points): 86 s on 16 vCPUs (AMD EPYC).", "Our DFT code, r²SCAN single point with band energies (12 atoms, 126 k-points, bands at 4 k-points): 11 s on 4 vCPUs (Intel Xeon 6975P-C).", "Our DFT code, r²SCAN DFPT Γ-point phonons, permittivity and Born charges with their ground state (12 atoms, 5×5×5 k-mesh, further k-points of its own for the field's response): 2.1 min on 4 vCPUs (Intel Xeon 6975P-C).", "pydefect, finite-size charge corrections, 14 runs: 2 to 3 s each on 4 vCPUs, summing to 33 s.", "Its runs, timed or not, include those on the perfect crystal, and any on an element, but not those behind its hull of competing phases."]}}